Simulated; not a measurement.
{"material": "amorphous SiO₂/largely crystalline HfO₂ with an oxide layer of 75% Tm and 25% C", "family": "dipole layers between amorphous silica and largely crystalline hafnia", "design": {"dopant": "Tm", "codopant": "C", "share": 25}, "added_cations_1e14_per_cm2": {"C": 1.81, "Tm": 5.44}, "method": "Learned potentials made this structure. NEP89 quenched the two films, and PET-MAD relaxed them, and then, with every mass set to 25 u, melted the middle of the stack at 5000 K, held it at 3200 K for 4.5 ps, cooled it to 1400 K in 9 ps and then to 100 K, and relaxed it. r²SCAN in our DFT code at 500 eV (PAW, Γ point, dipole correction) then relaxed it for up to 12 steps, towards 0.12 eV/Å. Atoms tagged 0 stayed where the potentials put them, and those tagged 2 moved as one body. The undoped stacks' and crystalline oxides' values were calculated beforehand in our DFT code, with the same PAW files. A threshold shift is the vacuum step of a blank, which is the same stack with a layer of HfO₂, less this stack's. The learned potential is poor for open 4f shells, so it melted Lu in place of Tm, and only the DFT relaxation tells the two apart. There Tm is trivalent, with its 4f electrons held in the core, so their levels are left out of the gap. In trials with C alone, no chain of bonds joined the silica to the hafnia in 12 of 16 cells. The shift of such a cell is that of two separate faces with the oxide between them, and not of a bonded gate stack. About half of the carbon was free CO₂.", "check_against_measurements": "This method missed its check: for six elements, differences between mean shifts were 0.32 V off, where 0.25 was allowed and predicting no change gives 0.44. That supports a large change's direction, and not its size. The other quantities are unchecked. No measured shift was compared for C. No measured shift was compared for Tm.", "limits": "There is no silicon channel, gate metal or fixed charge, and the layer was put at the interface by hand. The potentials have no explicit long-range electrostatics. PET-MAD's energies favour large dipoles more than r²SCAN's do, so it probably exaggerates differences between layers. The slab's free faces can set its gap. The melt's height is fixed by an assumed volume for each oxide, which the added thickness mostly repeats.", "note": "This is one small glass. Its step scatters from glass to glass by 0.6 to 1.2 V, depending on the layer, so only the mean of many is a prediction. A state's shares are as our DFT code divides it among the atoms, and another division would give other shares.", "caution": "Some of these results are doubtful; see the notes after them.", "zero_of_the_shifts": "The blank only adds HfO₂ to HfO₂, which should shift nothing, yet its vacuum step lies 0.26 ± 0.05 V from that of the stack with no layer, for an unknown cause. So the zero of these shifts is unsure by about that much, and those from the blank were mostly more negative than the measured ones.", "threshold_shift_of_all_cells_V": {"mean": -0.318, "standard_error": 0.092, "cells": 124, "mean_from_the_stack_with_no_layer": -0.047}, "r2SCAN": {"vacuum_step_hafnia_less_silica_eV": -2.131, "slab_gap_eV": 3.741, "highest_filled_state_shares": {"O": 0.95, "Si": 0.03, "Hf": 0.0, "Tm": 0.01, "C": 0.0}, "lowest_empty_state_shares": {"O": 0.41, "Si": 0.0, "Hf": 0.59, "Tm": 0.0, "C": 0.0}, "threshold_shift_V": 0.508, "largest_force_left_eV_per_angstrom": 0.173, "dopants": {"C": {"effective_coordination_number": 2.46, "oxygen_bond_angstrom": 1.218, "share_of_its_oxygens_on_Si": 0.0, "share_of_its_oxygens_on_Hf": 0.2}, "Tm": {"effective_coordination_number": 5.62, "oxygen_bond_angstrom": 2.247, "share_of_its_oxygens_on_Si": 0.4, "share_of_its_oxygens_on_Hf": 0.67}}, "Si_O_Si_bridges": 41, "oxygens_on_one_Si": 14, "O_O_bonds": 0}, "structure_from_the_learned_potentials": {"cell_angstrom": [10.5, 10.5, 29.0], "elements": "O Si O Si O O O Si Si Si Si O O O O O O O Si O O O O O O O O Si Si O O O Si Si Si Si O O O O O Si O Si Si O O Si O O O Si Si Si O O Si O O O O O O O O O O Si Si O O Si O O O O Hf O Hf O Hf O O O O O O O Hf O O O O Hf O Hf Hf Hf Hf Hf O O O O O O O O Hf Hf O O O O O O O O Hf Hf O O Hf O Hf O O Hf O Hf O Hf O O Hf O Hf O Hf Hf O Hf O O O Tm O O O O O C C O Tm O O O Tm Tm O Tm O Tm O", "tags": "111000110111011110001100110111010010110011110001111000000001000001000001122112111111121221121221221122221211112111222112122222222112112122121122111111111111111111111", "positions_angstrom": [[9.863, 7.453, 12.401], [3.337, 1.964, 11.886], [6.461, 2.264, 9.98], [8.991, 2.382, 6.233], [5.299, 9.043, 7.132], [9.316, 6.219, 5.147], [6.222, 4.276, 14.908], [8.948, 1.168, 11.525], [4.609, 7.704, 7.715], [0.63, 5.078, 10.293], [9.566, 7.932, 16.844], [4.023, 2.823, 15.483], [9.418, 9.768, 7.494], [1.781, 10.416, 10.095], [6.938, 5.626, 9.552], [6.49, 2.062, 16.016], [4.29, 5.085, 9.493], [3.86, 3.095, 8.02], [1.38, 1.75, 6.592], [6.755, 5.609, 5.139], [3.212, 3.34, 12.675], [4.915, 7.54, 9.317], [10.026, 8.776, 5.146], [5.055, 3.831, 5.88], [4.796, 1.252, 11.967], [8.825, 1.312, 9.887], [8.08, 2.36, 7.587], [5.437, 6.116, 10.03], [0.332, 7.79, 11.183], [1.38, 8.842, 12.066], [10.437, 7.407, 7.344], [6.49, 3.11, 12.544], [5.292, 5.45, 5.813], [2.692, 6.386, 6.164], [2.682, 0.952, 9.248], [8.342, 5.941, 8.772], [5.374, 6.032, 11.626], [9.671, 5.389, 9.547], [0.071, 2.704, 6.505], [8.96, 0.892, 5.528], [1.755, 4.314, 9.401], [5.462, 3.354, 16.008], [1.227, 6.569, 10.632], [1.227, 10.386, 11.589], [9.948, 10.167, 5.996], [8.339, 5.241, 7.332], [8.464, 3.611, 5.314], [7.519, 1.564, 8.91], [10.136, 0.096, 11.786], [2.021, 1.06, 12.454], [1.969, 4.184, 17.195], [4.161, 2.634, 6.498], [5.199, 0.071, 7.647], [8.218, 5.172, 5.713], [0.951, 0.298, 5.994], [2.693, 2.35, 5.826], [10.4, 7.28, 5.714], [2.547, 5.174, 7.257], [3.906, 0.121, 8.625], [10.267, 8.552, 9.825], [8.208, 7.57, 8.613], [5.4, 6.366, 7.18], [3.919, 6.022, 5.13], [6.625, 0.3, 8.354], [1.715, 1.569, 8.155], [3.098, 2.098, 10.3], [4.995, 1.237, 6.521], [9.597, 8.398, 8.344], [3.162, 4.442, 8.585], [3.12, 7.67, 7.058], [1.366, 6.71, 5.312], [6.256, 1.857, 11.558], [0.006, 6.137, 20.186], [1.815, 9.788, 23.866], [1.816, 6.29, 23.87], [1.359, 0.774, 17.786], [5.316, 4.614, 19.354], [1.813, 2.788, 23.867], [3.585, 7.545, 19.873], [9.152, 0.706, 17.901], [2.713, 2.302, 16.866], [3.688, 5.607, 14.446], [4.038, 0.726, 17.486], [3.412, 5.574, 19.457], [8.204, 9.204, 19.827], [4.22, 4.54, 21.857], [5.602, 6.668, 20.123], [9.47, 4.546, 21.856], [2.966, 8.039, 23.442], [1.363, 9.664, 15.478], [0.516, 2.8, 20.252], [9.473, 8.038, 21.857], [2.915, 2.5, 19.094], [2.962, 1.038, 23.439], [6.741, 1.041, 22.053], [1.557, 1.073, 19.763], [0.38, 9.788, 22.337], [5.631, 6.29, 22.341], [4.737, 0.972, 19.386], [6.552, 8.355, 18.979], [9.466, 1.045, 21.854], [1.495, 4.54, 22.052], [9.506, 9.792, 23.805], [9.504, 2.792, 23.807], [6.734, 9.152, 17.196], [9.508, 6.29, 23.812], [5.18, 3.952, 17.498], [10.062, 4.402, 18.103], [0.007, 0.403, 16.215], [8.926, 4.477, 19.752], [6.745, 4.541, 22.051], [6.934, 8.361, 13.253], [1.07, 2.102, 15.607], [3.023, 10.243, 19.726], [4.216, 1.04, 21.857], [7.067, 6.29, 23.87], [4.257, 9.791, 23.814], [8.308, 2.688, 20.075], [0.214, 4.684, 16.227], [8.212, 1.04, 23.438], [1.759, 7.903, 19.198], [4.257, 6.287, 23.81], [8.216, 8.039, 23.441], [1.5, 8.039, 22.051], [2.962, 4.538, 23.441], [7.064, 2.792, 23.868], [6.747, 8.038, 22.053], [5.627, 2.791, 22.34], [7.066, 9.788, 23.867], [8.514, 0.771, 19.817], [4.383, 8.227, 18.248], [5.628, 9.789, 22.342], [5.566, 9.691, 20.195], [0.155, 10.064, 20.215], [0.377, 2.79, 22.338], [7.238, 5.082, 19.1], [8.214, 4.54, 23.44], [1.491, 1.039, 22.05], [7.404, 0.464, 16.836], [0.379, 6.291, 22.341], [5.394, 2.795, 20.209], [10.139, 8.109, 19.581], [4.222, 8.045, 21.86], [4.254, 2.789, 23.809], [7.408, 0.742, 11.948], [0.274, 8.155, 14.183], [2.101, 7.116, 14.464], [6.737, 0.939, 18.716], [9.331, 2.328, 12.584], [8.769, 1.032, 15.321], [9.191, 8.95, 15.645], [2.481, 5.916, 14.473], [5.931, 8.632, 12.735], [8.714, 7.375, 18.126], [2.557, 9.369, 17.569], [9.625, 3.889, 14.815], [1.544, 4.965, 14.547], [10.29, 6.68, 16.048], [4.986, 4.616, 13.085], [0.778, 3.203, 13.32], [0.134, 8.869, 17.682], [1.634, 4.442, 19.289], [0.447, 4.257, 11.638], [7.915, 2.778, 14.273], [4.926, 8.92, 12.241]]}, "structure_after_r2SCAN": {"cell_angstrom": [10.5, 10.5, 29.0], "elements": "O Si O Si O O O Si Si Si Si O O O O O O O Si O O O O O O O O Si Si O O O Si Si Si Si O O O O O Si O Si Si O O Si O O O Si Si Si O O Si O O O O O O O O O O Si Si O O Si O O O O Hf O Hf O Hf O O O O O O O Hf O O O O Hf O Hf Hf Hf Hf Hf O O O O O O O O Hf Hf O O O O O O O O Hf Hf O O Hf O Hf O O Hf O Hf O Hf O O Hf O Hf O Hf Hf O Hf O O O Tm O O O O O C C O Tm O O O Tm Tm O Tm O Tm O", "tags": "111000110111011110001100110111010010110011110001111000000001000001000001122112111111121221121221221122221211112111222112122222222112112122121122111111111111111111111", "positions_angstrom": [[9.873, 7.403, 12.311], [3.313, 1.96, 11.862], [6.441, 2.263, 9.942], [8.991, 2.382, 6.233], [5.299, 9.043, 7.132], [9.316, 6.219, 5.147], [6.142, 4.54, 14.749], [8.939, 1.217, 11.514], [4.609, 7.704, 7.715], [0.651, 5.14, 10.222], [9.235, 8.196, 16.562], [3.917, 3.107, 15.197], [9.418, 9.768, 7.494], [1.754, 10.418, 10.089], [6.938, 5.621, 9.552], [6.36, 2.281, 15.75], [4.29, 5.092, 9.502], [3.86, 3.095, 8.02], [1.38, 1.75, 6.592], [6.755, 5.609, 5.139], [3.122, 3.37, 12.577], [4.912, 7.561, 9.307], [10.026, 8.776, 5.146], [5.055, 3.831, 5.88], [4.779, 1.258, 11.973], [8.806, 1.286, 9.878], [8.08, 2.36, 7.587], [5.443, 6.145, 10.002], [0.348, 7.793, 11.118], [1.35, 8.848, 12.044], [10.437, 7.407, 7.344], [6.361, 3.236, 12.412], [5.292, 5.45, 5.813], [2.692, 6.386, 6.164], [2.673, 0.937, 9.24], [8.342, 5.941, 8.772], [5.36, 6.168, 11.593], [9.693, 5.43, 9.503], [0.071, 2.704, 6.505], [8.96, 0.892, 5.528], [1.757, 4.3, 9.387], [5.356, 3.579, 15.785], [1.284, 6.629, 10.516], [1.204, 10.399, 11.584], [9.948, 10.167, 5.996], [8.339, 5.241, 7.332], [8.464, 3.611, 5.314], [7.514, 1.56, 8.894], [10.113, 0.127, 11.826], [2.024, 1.051, 12.435], [1.793, 4.38, 16.926], [4.161, 2.634, 6.498], [5.199, 0.071, 7.647], [8.218, 5.172, 5.713], [0.951, 0.298, 5.994], [2.693, 2.35, 5.826], [10.4, 7.28, 5.714], [2.547, 5.174, 7.257], [3.906, 0.121, 8.625], [10.261, 8.595, 9.812], [8.208, 7.57, 8.613], [5.4, 6.366, 7.18], [3.919, 6.022, 5.13], [6.625, 0.3, 8.354], [1.715, 1.569, 8.155], [3.103, 2.085, 10.279], [4.995, 1.237, 6.521], [9.597, 8.398, 8.344], [3.162, 4.442, 8.585], [3.12, 7.67, 7.058], [1.366, 6.71, 5.312], [6.212, 1.905, 11.52], [-0.136, 6.377, 19.869], [1.65, 10.016, 23.537], [1.651, 6.518, 23.542], [1.238, 0.949, 17.483], [5.114, 4.848, 19.102], [1.648, 3.015, 23.538], [3.434, 7.832, 19.532], [9.017, 0.95, 17.61], [2.604, 2.52, 16.581], [3.585, 5.998, 14.216], [3.9, 0.928, 17.146], [3.231, 5.834, 19.155], [8.058, 9.458, 19.533], [4.055, 4.768, 21.528], [5.424, 6.904, 19.834], [9.304, 4.773, 21.527], [2.801, 8.266, 23.113], [1.208, 9.878, 15.19], [0.383, 2.984, 19.933], [9.308, 8.265, 21.528], [2.788, 2.692, 18.788], [2.797, 1.266, 23.11], [6.576, 1.268, 21.725], [1.442, 1.26, 19.446], [0.215, 10.016, 22.008], [5.466, 6.517, 22.012], [4.601, 1.185, 19.05], [6.434, 8.553, 18.656], [9.301, 1.272, 21.525], [1.33, 4.768, 21.723], [9.341, 10.02, 23.476], [9.339, 3.02, 23.478], [6.604, 9.386, 16.902], [9.343, 6.517, 23.484], [4.994, 4.118, 17.272], [9.888, 4.665, 17.832], [-0.128, 0.625, 15.939], [8.721, 4.736, 19.44], [6.58, 4.769, 21.722], [6.2, 8.273, 13.722], [1.044, 2.23, 15.294], [2.904, 10.425, 19.399], [4.051, 1.267, 21.528], [6.902, 6.517, 23.541], [4.092, 10.018, 23.486], [8.159, 2.945, 19.758], [0.07, 5.018, 15.991], [8.047, 1.268, 23.11], [1.613, 8.146, 18.8], [4.092, 6.515, 23.481], [8.051, 8.267, 23.112], [1.335, 8.267, 21.722], [2.797, 4.765, 23.112], [6.899, 3.019, 23.539], [6.582, 8.266, 21.724], [5.462, 3.019, 22.012], [6.901, 10.016, 23.538], [8.34, 1.018, 19.495], [4.26, 8.438, 17.899], [5.463, 10.016, 22.013], [5.421, 9.905, 19.869], [0.036, 10.269, 19.9], [0.212, 3.018, 22.009], [7.028, 5.318, 18.793], [8.049, 4.768, 23.111], [1.326, 1.267, 21.721], [7.287, 0.684, 16.515], [0.214, 6.518, 22.012], [5.242, 3.008, 19.904], [9.999, 8.352, 19.26], [4.057, 8.273, 21.531], [4.089, 3.017, 23.48], [7.396, 0.859, 11.995], [0.19, 8.267, 14.075], [2.018, 7.352, 14.974], [6.591, 1.173, 18.396], [9.343, 2.451, 12.462], [8.666, 1.31, 15.069], [8.973, 9.236, 15.346], [2.404, 6.226, 14.514], [5.219, 8.547, 13.163], [8.436, 7.612, 17.868], [2.442, 9.534, 17.144], [9.593, 4.091, 14.637], [1.457, 5.305, 14.352], [9.913, 6.922, 15.777], [4.834, 4.738, 12.979], [0.799, 3.324, 13.229], [-0.13, 9.082, 17.366], [1.456, 4.668, 19.02], [0.427, 4.397, 11.59], [7.85, 3.04, 14.055], [4.231, 8.854, 12.638]]}, "notes_on_the_results": {"known_limit": "Where our DFT code holds a lanthanide's 4f shell in the core, it uses pslibrary's PAW files with an added f projector. That projector was set by agreement with VASP, so a repeat in VASP isn't wholly independent. "}, "run_times": ["melt and quench of 2 cells with the learned potential PET-MAD, 64 runs (165 atoms): 2,733 to 6,020 s each on 4 vCPUs (AMD EPYC).", "r²SCAN relaxation in our DFT code, 126 runs (165 atoms): 150 to 1,183 s each on 16 vCPUs (AMD EPYC, Intel Xeon).", "HSE06 single point in our DFT code, 4 runs (165 atoms): 540 to 1,807 s each on 16 vCPUs (AMD EPYC, Intel Xeon)."]}